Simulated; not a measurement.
{"formula": "TbPO4", "space_group": "I4_1/amd", "property": "relaxed structure and ground state", "method": {"name": "vdW-DF2", "program": "VASP 6.6.1", "in_general": "The crystal is relaxed with density functional theory in VASP, a plane-wave PAW code, using vdW-DF2, a nonlocal van der Waals functional, with spin. DFT starts from a learned potential's guess (PET-MAD or PET-OMat) where that lies near the starting structure, and from the starting structure too where the guess goes far. A few collinear magnetic orders are tried wherever a moment survives, and the relaxation keeps the starting symmetry unless such an order lowers it. All this is at 0 K, for perfectly ordered crystals, without zero-point energy, spin–orbit coupling or a Hubbard U. VASP gives the energies, forces and stresses, and our own optimiser moves the atoms and the cell, with the stress corrected for the finite cutoff.", "caveats": ["Holding 4f in the core can leave false steps in formation energy against La and Lu, which keep it in the valence. We haven't measured them in vdW-DF2. A frozen 4f shell overstates the lanthanides' contraction. In our r²SCAN tests against measured cells, insulators' volumes were typically 2% too large with Pr or Nd and 1 to 2% too small with Dy to Tm, against 0.5% too large with Y, La or Lu.", "Our PAW files hold the 4f electrons of Tb in the core, as those of a trivalent ion, so its 4f moments and levels are left out unless a method treats that shell by name."]}, "notes": ["Tb is calculated as trivalent, with its 4f electrons held in the core, so their moment and levels are left out.", "Holding 4f in the core can leave false steps in formation energy against La and Lu, which keep it in the valence. We haven't measured them in vdW-DF2. A frozen 4f shell overstates the lanthanides' contraction. In our r²SCAN tests against measured cells, insulators' volumes were typically 2% too large with Pr or Nd and 1 to 2% too small with Dy to Tm, against 0.5% too large with Y, La or Lu."], "values": {"volume_Å3_per_atom": 12.84, "density_g_per_cm3": 5.47, "formation_energy_eV_per_atom": -3.184, "band_gap_eV": 5.55, "least_direct_gap_eV": 5.55, "magnetic_order_without_4f_moments": "none"}, "structure": {"origin_choice": 2, "cell": {"a": 7.049, "c": 6.2}, "sites": [["Tb", "4a", 0, 0.75, 0.125], ["P", "4b", 0, 0.25, 0.375], ["O", "16h", 0, 0.0764, 0.2171]], "relaxed_in": "vdW-DF2", "starting_structure": "a measured one from the Crystallography Open Database", "before_relaxation": {"space_group": "I4_1/amd", "origin_choice": 2, "cell": {"a": 6.931, "c": 6.061}, "sites": [["Tb", "4a", 0, 0.75, 0.125], ["P", "4b", 0, 0.25, 0.375], ["O", "16h", 0, 0.0764, 0.2175]]}}, "measured": ["Measured at an unlisted temperature: a = 6.931 Å and c = 6.061 Å (Ni et al., American Mineralogist 80, 21, 1995; COD 9001655). The relaxed volume is 5.8% larger. In the measured cell, the relaxed fractional coordinates put every atom within 0.01 Å of its measured place."], "notes_on_the_results": {"notes": ["Relaxed TbPO₄: space group I4_1/amd, 12 atoms in the primitive cell, 12.84 Å³ per atom, 5.47 g/cm³", "Neighbours: Tb has 8 O (4 at 2.37 and 4 at 2.45 Å) [distorted TbO₈ triangular dodecahedron]. P has 4 O at 1.57 Å. O has 1 P at 1.57 Å and 2 Tb at 2.37 and 2.45 Å. The shortest Tb–Tb distance is 3.85 Å.", "Formation energy: −3.184 eV per atom, from hcp Tb (space group P6_3/mmc), black P (space group Cmce; measured enthalpies start from red P or else from white P, which lies higher) and O₂ molecules.", "Magnetism: no moments survive from a start with parallel spins. Tb's 4f moment is left out, since its 4f electrons are held in the core.", "Band gap (vdW-DF2): 5.55 eV, direct, at Γ."]}, "run_times": {"this_calculation": ["VASP, vdW-DF2 single point, 2 runs (12 atoms): 32 s (3×3×3 k-mesh, spin-polarised, light settings) and 33 s (5×5×5 k-mesh) on 16 vCPUs (AMD EPYC).", "The learned potential PET-OMat, finite-difference Hessian to precondition DFT's relaxation (12 atoms): 11 s on 4 vCPUs (Intel Xeon).", "VASP, vdW-DF2 relaxation (12 atoms, 3×3×3 k-mesh, 4 steps): 91 s on 16 vCPUs (Intel Xeon).", "VASP, vdW-DF2 single point with band energies (12 atoms, 4×4×4 k-mesh, bands at 78 k-points): 54 s on 16 vCPUs (AMD EPYC).", "Together these used 57 vCPU-minutes."]}}